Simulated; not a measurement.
{"formula": "K3NaPu2O9", "space_group": "P-3m1", "property": "orbital make-up of the electronic states", "method": {"name": "r²SCAN+U (U = 1 eV on Pu), with Löwdin's projections of the states", "program": "dft", "known_error": "We haven't tested it with a U on an f shell, and without a U another choice of orbitals often changes a share by 10 to 60% of itself, and typically moves a centre by 0.1 eV, or by 0.3 for an early metal's d and 0.7 for a metal's p."}, "notes": ["The DFT code projects the states on free atoms' orbitals, made orthogonal by Löwdin's method, and our own script averages over energy, so counts and shares are approximate.", "A shell's centre is the mean energy of the middle 80% of its filled states, over all its element's atoms, and its marks are the means around their 10% and 90% points. Its count includes its share of the bonds, so a formally empty shell has one too.", "What a shell has below the lowest energy that is counted, as in the 2s bands of N, O and F, is left out, so its count can be short.", "Energies are from the valence-band top, and states are counted down to −12 eV, or −17 for K 3p. A shell may have gaps between its marks, so its centre is a mean and needn't be a level. Weight in a distant band can pull a mark far out, and the centre too.", "The U lowers the filled states of the shell that it acts on and raises the empty ones, so these figures depend on its size.", "In reality the 5f states of Pu are much changed by spin–orbit coupling and by correlation, which are left out, so their figures are only a rough guide.", "The shares of the highest filled and the lowest empty state are means over any states that are degenerate with them. Those within 0.3 eV can differ, since a flatter band nearby can outweigh that state.", "The rest of the states lies in shells that aren't named, such as most elements' outer s, or in no orbital, as between the atoms. Most metals' empty p shells aren't projected on, so their neighbours' counts and shares take in part of that weight.", "The d shell of Pu is wide enough to take in part of the neighbours' states, so its weight in the filled states can be too high.", "The remaining notes are on the crystal's structure and ground state.", "With spin–orbit coupling a gap in r²SCAN+U is usually too narrow, so it needn't be nearer the real one than the gap without.", "r²SCAN+U can choose the wrong magnetic order, or give one to a crystal that really has none."], "caution": "The crystal's structure or ground state is in some doubt; see the notes after the results.", "values": {"filled_shells": {"K 3p": {"electrons_per_atom": 6.0, "centre_eV": -11.58, "lower_mark_eV": -11.7, "upper_mark_eV": -11.5}, "Pu 6d": {"electrons_per_atom": 1.7, "centre_eV": -3.21, "lower_mark_eV": -4.6, "upper_mark_eV": -2.2}, "Pu 5f": {"electrons_per_atom": 4.7, "centre_eV": -1.96, "lower_mark_eV": -3.0, "upper_mark_eV": -0.9}, "O 2p": {"electrons_per_atom": 4.6, "centre_eV": -1.98, "lower_mark_eV": -3.6, "upper_mark_eV": -0.3}}, "shares_within_0.3_eV_of_the_valence_band_top_percent": {"O 2p": 87, "Pu 5f": 7, "the rest": 6}, "shares_within_0.3_eV_of_the_conduction_band_bottom_percent": {"Pu 5f": 78, "O 2p": 17, "Pu 6d": 2, "the rest": 2}, "shares_of_the_highest_filled_state_percent": {"O 2p": 88, "Pu 5f": 6, "the rest": 6}, "shares_of_the_lowest_empty_state_percent": {"Pu 5f": 84, "O 2p": 10, "Pu 6d": 5, "the rest": 2}}, "structure": {"cell": {"a": 5.977, "c": 7.397}, "sites": [["K", "1a", 0, 0, 0], ["K", "2d", "1/3", "2/3", 0.3503], ["Na", "1b", 0, 0, 0.5], ["Pu", "2d", "1/3", "2/3", 0.837], ["O", "3e", 0.5, 0, 0], ["O", "6i", 0.1818, 0.8182, 0.6896]], "relaxed_in": "r²SCAN+U (U = 1 eV on Pu)", "starting_structure": "a calculated one from the Alexandria database"}, "ground_state": {"method": "r²SCAN+U", "program": "dft", "energy_above_hull_meV_per_atom": 70, "magnetic_order": "antiferromagnetic"}, "notes_on_the_results": {"notes": ["The highest energy at which K 3p holds most of the states is −11.43 eV, and the next band begins 7.20 eV above that.", "The remaining notes are on the crystal's structure and ground state.", "The ground state's moments on plutonium are the spins alone, without the orbital moments that spin–orbit coupling brings. The real moments on plutonium, and their order, may be quite different, or they may vanish.", "The electrons with a U may settle in several states, and this is the lowest that a search found in this cell."]}, "run_times": {"this_property": ["r²SCAN+U single point with density of states (15 atoms, 100 k-points, 968-point k-mesh for the density of states, spin-polarised): 1.8 min on 16 vCPUs (Intel Xeon)."]}}